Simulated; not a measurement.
{"material": "amorphous Ta₈₇La₇Hf₆ oxide", "nominal_atomic_percent": {"Hf": 1.76, "La": 2.06, "O": 70.59, "Ta": 25.59}, "how_its_cells_were_made": "The learned potential PET-MAD-S 1.6 cooled 6 melts of about 102 atoms (starting temperature 4100 to 4500 K) at 90 to 99 K/ps, with its pressure corrected to DFT's, to 45% of their starting temperature, and then to 300 K in a few ps. VASP, in r²SCAN+rVV10 without spin, then relaxed each glass's atoms and volume at 0 K. Springs kept the hot anions from pairing. So fast a quench leaves more disorder than a real glass has, and the composition may really crystallise or unmix.", "cell": "Number 6 of 6. One cell's values scatter about the glass's.", "atoms_in_the_cell": {"Hf": 2, "La": 2, "O": 72, "Ta": 26}, "structure": {"method": "A learned potential's quench, last relaxed in r²SCAN+rVV10 by our DFT code.", "cubic_cell_side_angstrom": 11.17, "positions_angstrom": {"Hf": [[9.11, 2.27, 6.66], [1.32, 5.28, 5.76]], "La": [[6.05, 4.33, 7.92], [3.39, 0.61, 10.19]], "O": [[7.48, 2.25, 8.13], [9.93, 6.61, 8.71], [4.95, 7.47, 3.76], [5.26, 2.14, 3.84], [10.61, 9.31, 9.77], [2.78, 6.08, 4.43], [0.23, 7.03, 6.17], [10.25, 4.78, 5.78], [9.61, 5.63, 3.18], [7.3, 7.38, 2.47], [10.63, 2.85, 7.83], [9.33, 6.49, 0.3], [0.78, 4.71, 3.83], [6.67, 5.2, 1.09], [1.64, 4.43, 1.11], [8.21, 3.47, 3.38], [5.06, 3.58, 5.89], [7.46, 1.48, 5.17], [10.87, 3.0, 2.13], [4.93, 1.3, 8.61], [2.14, 3.48, 6.14], [3.95, 5.93, 1.83], [1.65, 10.73, 9.25], [0.78, 5.31, 7.82], [8.58, 2.95, 0.19], [1.68, 2.27, 9.87], [5.59, 6.58, 6.38], [2.7, 4.51, 9.09], [11.11, 4.03, 10.38], [1.6, 7.07, 10.22], [7.69, 4.67, 9.86], [0.78, 8.62, 4.47], [5.57, 8.87, 0.77], [6.9, 10.63, 2.89], [5.17, 3.11, 1.37], [10.62, 9.38, 7.05], [6.95, 7.49, 10.18], [5.95, 10.47, 10.08], [7.69, 6.19, 7.81], [11.08, 10.68, 2.79], [1.3, 9.39, 0.71], [5.64, 8.69, 8.1], [9.04, 1.09, 2.2], [9.39, 0.42, 7.21], [5.01, 10.64, 4.58], [8.51, 0.23, 9.64], [5.98, 4.93, 3.78], [4.33, 6.8, 9.4], [2.42, 1.88, 1.1], [8.67, 7.4, 5.87], [6.68, 8.9, 5.43], [8.31, 10.31, 0.86], [4.62, 0.38, 1.46], [1.6, 10.71, 5.98], [3.27, 8.83, 5.71], [3.47, 9.22, 10.18], [9.96, 8.55, 2.37], [1.34, 7.12, 2.27], [6.8, 1.3, 0.3], [3.67, 1.09, 6.13], [5.5, 3.44, 9.97], [7.69, 3.87, 6.1], [8.18, 8.95, 8.13], [2.97, 6.23, 6.81], [3.19, 3.64, 3.33], [2.63, 9.89, 3.18], [8.75, 10.33, 4.54], [10.17, 2.36, 4.91], [10.76, 1.27, 0.07], [6.61, 11.0, 6.93], [1.79, 8.23, 8.04], [2.85, 1.23, 3.81]], "Ta": [[6.77, 3.25, 4.57], [3.55, 2.68, 5.19], [10.16, 3.73, 3.68], [1.03, 9.1, 2.63], [6.25, 10.61, 1.05], [6.87, 10.77, 4.95], [8.89, 1.11, 0.26], [9.04, 6.95, 2.08], [8.37, 6.36, 9.8], [1.35, 9.06, 10.01], [0.78, 2.77, 0.5], [6.68, 3.49, 0.17], [5.72, 6.17, 2.48], [4.07, 7.17, 5.37], [2.57, 6.34, 8.8], [6.96, 7.88, 6.95], [0.83, 3.64, 8.82], [9.53, 10.15, 8.44], [9.78, 6.3, 6.81], [9.2, 10.47, 2.73], [5.21, 8.5, 9.96], [3.16, 10.79, 4.85], [3.95, 2.09, 2.29], [2.2, 5.48, 2.53], [1.08, 8.93, 6.34], [6.6, 0.62, 8.58]]}}, "density": {"method": "The volume that VASP's r²SCAN+rVV10 gave after the learned potential's quench.", "known_error": "It was 4% from the measured density (root mean square) in 45 oxide glasses and dense films.", "g_per_cm3": 7.73}, "thermal_conductivity": {"method": "Calculated by the harmonic theory of Allen and Feldman, in r²SCAN+rVV10 without spin, by our plane-wave PAW DFT code. That relaxed the cell's atoms again at its volume, to 0.003 eV/Å, and found its force constants by perturbation theory, at 500 eV and Γ. They were interpolated to 4×4×4 wavevectors, with the long-ranged forces of the Born charges. A mode's diffusivity sums its couplings to the others by the heat flux, and we gave that sum's delta function a Gaussian's standard deviation of 1.1 meV, which is four spacings of the lower half of the modes. The modes have Bose–Einstein statistics, and the structure is frozen at every temperature. Anharmonicity, the long free paths of sound waves, any electrons' heat and a film's interfaces are left out.", "known_error": "It usually reads low, and it failed its check on films. For about 55 bulk oxide glasses at room temperature, it gave a median 0.8 of the measured value, and 0.65 to 1.1 for eight in ten. About a quarter of those were measured as diffusivities, which we multiplied by our own heat capacities. For 19 oxide and nitride films the median was 0.8 too, but that range was 0.5 to 1.6, and it predicted the changes between one laboratory's films no better than assuming none. In–Zn and In–Ga–Zn oxides read 0.45 to 0.75, and no oxide of Hf or Zr could be checked. Other temperatures are nearly unchecked, and the cold values can be much lower still, as Si₃N₄'s was at 100 K.", "at_300_k_w_per_m_k": 0.665, "along_x_y_and_z_at_300_k_w_per_m_k": [0.698, 0.624, 0.674], "by_temperature_w_per_m_k": {"100 K": 0.358, "150 K": 0.476, "200 K": 0.561, "250 K": 0.621, "300 K": 0.665, "400 K": 0.722, "500 K": 0.755, "600 K": 0.775}}, "dielectric_response": {"method": "Perturbation theory in r²SCAN+rVV10 by our DFT code, on a shifted 2×2×2 mesh, with the ions' part from the harmonic modes at Γ. One soft mode can dominate that part in a cell.", "known_error": "These weren't themselves checked against measurements. In 356 oxide cells both constants were a median 2% above those of a method in VASP, whose static constant erred by about 25% against measured oxides. That one was 1.6 to 1.8 times too high for five of nine films with much La or Zr, and only 0.4 to 0.6 of the four highest measured constants, those of Nb₂O₅, SrTa₂O₆, LaLuO₃ and a bismuth borate.", "electronic_dielectric_constant": 4.34, "static_dielectric_constant": 21.2, "mean_born_charges_e": {"Hf": 5.36, "La": 4.44, "O": -2.51, "Ta": 6.19}}, "run_times": ["r²SCAN+rVV10 relaxation, perturbation theory with a field and Allen–Feldman sums in our DFT code (102 atoms): 627 s on 16 vCPUs (AMD EPYC)."]}